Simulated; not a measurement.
{"formula": "Ba3Cu3Sc4O12", "space_group": "I4/mcm", "property": "shifts of the vibrations at Γ with pressure", "method": {"name": "harmonic modes at Γ, from force constants by displacements in r²SCAN, in cells with 2% less and more volume, with the shape and atoms relaxed, in the same magnetic order", "program": "The DFT code, with our own scripts for the modes and their slopes", "known_error": "We haven't tested a magnet's slopes against measurement, but in 14 insulators without moments, half of 62 measured slopes, all under 10 cm⁻¹ per GPa, were met within 0.4."}, "notes": ["A Grüneisen parameter is −d ln ν/d ln V, and a slope is that times the frequency over the bulk modulus, both at zero pressure and 0 K.", "In our tests, two codes' Grüneisen parameters differed by up to 0.15 for lines above 170 cm⁻¹, and mostly by up to 0.4 for those from 90 to 150, and none under 90 was compared. For a line near 90 cm⁻¹ that pressure softens fast, they were −5.9 and −4.4.", "Polar modes are taken at their transverse frequencies.", "The remaining notes are on the crystal's structure and ground state.", "r²SCAN can choose the wrong magnetic order, or give one to a crystal that really has none."], "caution": "The crystal's structure or ground state is in some doubt; see the notes after the results.", "structure": {"cell": {"a": 11.912, "c": 8.38}, "sites": [["Ba", "4c", 0, 0, 0], ["Ba", "8h", 0.223, 0.723, 0], ["Cu", "4b", 0, 0.5, 0.25], ["Cu", "8h", 0.3957, 0.8957, 0], ["Sc", "16j", 0.2416, 0, 0.25], ["O", "16i", 0.1277, 0.1277, 0.25], ["O", "16k", 0.0018, 0.264, 0], ["O", "16l", 0.1155, 0.6155, 0.2695]], "relaxed_in": "r²SCAN", "starting_structure": "a calculated one from the Materials Project"}, "values": {"highest_mode_slope_cm-1_per_GPa": 7.6, "highest_mode_gruneisen_parameter": 1.47, "least_gruneisen_parameter_of_modes_from_50_cm-1": -0.2, "modes": [{"frequency_cm-1": 53, "symmetry": "A2g", "allowed_in": "neither Raman nor infrared", "gruneisen_parameter": 3.5, "slope_cm-1_per_GPa": 1.4, "kinetic_energy_and_motion": "Ba 74%"}, {"frequency_cm-1": 66, "symmetry": "A2u", "allowed_in": "infrared", "gruneisen_parameter": 3.5, "slope_cm-1_per_GPa": 1.7, "kinetic_energy_and_motion": "Ba 97%"}, {"frequency_cm-1": 67, "symmetry": "Eu", "allowed_in": "infrared", "gruneisen_parameter": 3.4, "slope_cm-1_per_GPa": 1.7, "kinetic_energy_and_motion": "Ba 96%"}, {"frequency_cm-1": 70, "symmetry": "Eu", "allowed_in": "infrared", "gruneisen_parameter": 3.2, "slope_cm-1_per_GPa": 1.7, "kinetic_energy_and_motion": "Ba 88%"}, {"frequency_cm-1": 74, "symmetry": "A2u", "allowed_in": "infrared", "gruneisen_parameter": 4.4, "slope_cm-1_per_GPa": 2.4, "kinetic_energy_and_motion": "Ba 53%, Cu 25%, O 16%"}, {"frequency_cm-1": 77, "symmetry": "B1u", "allowed_in": "neither Raman nor infrared", "gruneisen_parameter": 2.7, "slope_cm-1_per_GPa": 1.6, "kinetic_energy_and_motion": "Ba 99%"}, {"frequency_cm-1": 85, "symmetry": "A1u", "allowed_in": "neither Raman nor infrared", "gruneisen_parameter": 3.0, "slope_cm-1_per_GPa": 1.9, "kinetic_energy_and_motion": "Ba 95%"}, {"frequency_cm-1": 85, "symmetry": "Eg", "allowed_in": "Raman", "gruneisen_parameter": 2.5, "slope_cm-1_per_GPa": 1.6, "kinetic_energy_and_motion": "Ba 90%"}, {"frequency_cm-1": 85, "symmetry": "B2g", "allowed_in": "Raman", "gruneisen_parameter": 1.7, "slope_cm-1_per_GPa": 1.1, "kinetic_energy_and_motion": "Ba 78%, Cu 17%"}, {"frequency_cm-1": 90, "symmetry": "A1g", "allowed_in": "Raman", "gruneisen_parameter": 1.2, "slope_cm-1_per_GPa": 0.8, "kinetic_energy_and_motion": "Ba 79%, Cu 19%"}, {"frequency_cm-1": 91, "symmetry": "B1g", "allowed_in": "Raman", "gruneisen_parameter": 2.1, "slope_cm-1_per_GPa": 1.4, "kinetic_energy_and_motion": "Ba 88%"}, {"frequency_cm-1": 96, "symmetry": "Eu", "allowed_in": "infrared", "gruneisen_parameter": 1.9, "slope_cm-1_per_GPa": 1.3, "kinetic_energy_and_motion": "Ba 59%, O 20%"}, {"frequency_cm-1": 114, "symmetry": "A2g", "allowed_in": "neither Raman nor infrared", "gruneisen_parameter": 0.3, "slope_cm-1_per_GPa": 0.3, "kinetic_energy_and_motion": "O 44%, Cu 34%"}, {"frequency_cm-1": 117, "symmetry": "B1g", "allowed_in": "Raman", "gruneisen_parameter": -0.2, "slope_cm-1_per_GPa": -0.2, "kinetic_energy_and_motion": "Cu 44%, O 32%, Sc 23%"}, {"frequency_cm-1": 120, "symmetry": "Eu", "allowed_in": "infrared", "gruneisen_parameter": 1.3, "slope_cm-1_per_GPa": 1.2, "kinetic_energy_and_motion": "Ba 72%"}, {"frequency_cm-1": 121, "symmetry": "Eg", "allowed_in": "Raman", "gruneisen_parameter": 1.3, "slope_cm-1_per_GPa": 1.2, "kinetic_energy_and_motion": "O 38%, Cu 31%, Sc 28%"}, {"frequency_cm-1": 123, "symmetry": "B2u", "allowed_in": "neither Raman nor infrared", "gruneisen_parameter": 0.9, "slope_cm-1_per_GPa": 0.8, "kinetic_energy_and_motion": "O 90%"}, {"frequency_cm-1": 132, "symmetry": "Eg", "allowed_in": "Raman", "gruneisen_parameter": 0.3, "slope_cm-1_per_GPa": 0.3, "kinetic_energy_and_motion": "Cu 47%, O 41%"}, {"frequency_cm-1": 139, "symmetry": "B2g", "allowed_in": "Raman", "gruneisen_parameter": 0.4, "slope_cm-1_per_GPa": 0.4, "kinetic_energy_and_motion": "Cu 78%"}, {"frequency_cm-1": 139, "symmetry": "Eu", "allowed_in": "infrared", "gruneisen_parameter": 0.7, "slope_cm-1_per_GPa": 0.7, "kinetic_energy_and_motion": "O 44%, Cu 32%, Ba 21%"}, {"frequency_cm-1": 148, "symmetry": "B2g", "allowed_in": "Raman", "gruneisen_parameter": 0.8, "slope_cm-1_per_GPa": 0.8, "kinetic_energy_and_motion": "O 84%"}, {"frequency_cm-1": 154, "symmetry": "A2u", "allowed_in": "infrared", "gruneisen_parameter": 1.0, "slope_cm-1_per_GPa": 1.1, "kinetic_energy_and_motion": "Cu 63%, O 19%, Sc 16%"}, {"frequency_cm-1": 162, "symmetry": "A2g", "allowed_in": "neither Raman nor infrared", "gruneisen_parameter": 0.7, "slope_cm-1_per_GPa": 0.8, "kinetic_energy_and_motion": "O 61%, Sc 18%"}, {"frequency_cm-1": 163, "symmetry": "B1g", "allowed_in": "Raman", "gruneisen_parameter": -0.2, "slope_cm-1_per_GPa": -0.2, "kinetic_energy_and_motion": "O 82%"}, {"frequency_cm-1": 171, "symmetry": "B1u", "allowed_in": "neither Raman nor infrared", "gruneisen_parameter": 0.48, "slope_cm-1_per_GPa": 0.6, "kinetic_energy_and_motion": "Cu 62%, O 28%"}, {"frequency_cm-1": 172, "symmetry": "A1g", "allowed_in": "Raman", "gruneisen_parameter": 0.83, "slope_cm-1_per_GPa": 1.1, "kinetic_energy_and_motion": "Cu 72%, Ba 21%"}, {"frequency_cm-1": 175, "symmetry": "Eu", "allowed_in": "infrared", "gruneisen_parameter": 0.21, "slope_cm-1_per_GPa": 0.3, "kinetic_energy_and_motion": "O 49%, Cu 43%"}, {"frequency_cm-1": 179, "symmetry": "B2g", "allowed_in": "Raman", "gruneisen_parameter": 0.83, "slope_cm-1_per_GPa": 1.1, "kinetic_energy_and_motion": "Cu 87%"}, {"frequency_cm-1": 182, "symmetry": "Eu", "allowed_in": "infrared", "gruneisen_parameter": 0.39, "slope_cm-1_per_GPa": 0.5, "kinetic_energy_and_motion": "Cu 60%, O 27%"}, {"frequency_cm-1": 206, "symmetry": "Eg", "allowed_in": "Raman", "gruneisen_parameter": 0.88, "slope_cm-1_per_GPa": 1.4, "kinetic_energy_and_motion": "O 41%, Sc 32%, Cu 27%"}, {"frequency_cm-1": 213, "symmetry": "B2u", "allowed_in": "neither Raman nor infrared", "gruneisen_parameter": 0.31, "slope_cm-1_per_GPa": 0.5, "kinetic_energy_and_motion": "Sc 90%"}, {"frequency_cm-1": 216, "symmetry": "B1u", "allowed_in": "neither Raman nor infrared", "gruneisen_parameter": 0.17, "slope_cm-1_per_GPa": 0.3, "kinetic_energy_and_motion": "O 92%"}, {"frequency_cm-1": 217, "symmetry": "Eu", "allowed_in": "infrared", "gruneisen_parameter": 0.52, "slope_cm-1_per_GPa": 0.8, "kinetic_energy_and_motion": "O 51%, Cu 43%"}, {"frequency_cm-1": 219, "symmetry": "A2u", "allowed_in": "infrared", "gruneisen_parameter": 0.89, "slope_cm-1_per_GPa": 1.5, "kinetic_energy_and_motion": "Sc 36%, O 33%, Cu 28%"}, {"frequency_cm-1": 223, "symmetry": "Eg", "allowed_in": "Raman", "gruneisen_parameter": 1.04, "slope_cm-1_per_GPa": 1.7, "kinetic_energy_and_motion": "O 51%, Cu 30%, Sc 19%"}, {"frequency_cm-1": 231, "symmetry": "A2g", "allowed_in": "neither Raman nor infrared", "gruneisen_parameter": 0.64, "slope_cm-1_per_GPa": 1.1, "kinetic_energy_and_motion": "Sc 50%, Cu 32%, O 17%"}, {"frequency_cm-1": 234, "symmetry": "A2u", "allowed_in": "infrared", "gruneisen_parameter": 0.94, "slope_cm-1_per_GPa": 1.6, "kinetic_energy_and_motion": "Sc 38%, Cu 33%, O 28%"}, {"frequency_cm-1": 238, "symmetry": "Eu", "allowed_in": "infrared", "gruneisen_parameter": 0.52, "slope_cm-1_per_GPa": 0.9, "kinetic_energy_and_motion": "O 88%"}, {"frequency_cm-1": 243, "symmetry": "B1g", "allowed_in": "Raman", "gruneisen_parameter": 0.73, "slope_cm-1_per_GPa": 1.3, "kinetic_energy_and_motion": "Sc 54%, Cu 31%"}, {"frequency_cm-1": 246, "symmetry": "B2g", "allowed_in": "Raman", "gruneisen_parameter": 0.57, "slope_cm-1_per_GPa": 1.0, "kinetic_energy_and_motion": "O 85%"}, {"frequency_cm-1": 260, "symmetry": "A1g", "allowed_in": "Raman", "gruneisen_parameter": 0.5, "slope_cm-1_per_GPa": 1.0, "kinetic_energy_and_motion": "O 76%, Sc 16%"}, {"frequency_cm-1": 262, "symmetry": "Eg", "allowed_in": "Raman", "gruneisen_parameter": 0.25, "slope_cm-1_per_GPa": 0.5, "kinetic_energy_and_motion": "O 58%, Sc 42%"}, {"frequency_cm-1": 266, "symmetry": "Eu", "allowed_in": "infrared", "gruneisen_parameter": 0.49, "slope_cm-1_per_GPa": 1.0, "kinetic_energy_and_motion": "O 44%, Sc 37%, Cu 17%"}, {"frequency_cm-1": 270, "symmetry": "A1u", "allowed_in": "neither Raman nor infrared", "gruneisen_parameter": 1.29, "slope_cm-1_per_GPa": 2.6, "kinetic_energy_and_motion": "O 64%, Sc 35%"}, {"frequency_cm-1": 271, "symmetry": "B1u", "allowed_in": "neither Raman nor infrared", "gruneisen_parameter": 1.07, "slope_cm-1_per_GPa": 2.2, "kinetic_energy_and_motion": "Sc 78%"}, {"frequency_cm-1": 274, "symmetry": "Eg", "allowed_in": "Raman", "gruneisen_parameter": 0.48, "slope_cm-1_per_GPa": 1.0, "kinetic_energy_and_motion": "Sc 55%, O 42%"}, {"frequency_cm-1": 275, "symmetry": "A2u", "allowed_in": "infrared", "gruneisen_parameter": 0.07, "slope_cm-1_per_GPa": 0.1, "kinetic_energy_and_motion": "Sc 52%, O 41%"}, {"frequency_cm-1": 289, "symmetry": "A1g", "allowed_in": "Raman", "gruneisen_parameter": 1.52, "slope_cm-1_per_GPa": 3.3, "kinetic_energy_and_motion": "O 64%, Sc 36%"}, {"frequency_cm-1": 291, "symmetry": "Eu", "allowed_in": "infrared", "gruneisen_parameter": 1.74, "slope_cm-1_per_GPa": 3.8, "kinetic_energy_and_motion": "O 58%, Sc 38%"}, {"frequency_cm-1": 292, "symmetry": "B1g", "allowed_in": "Raman", "gruneisen_parameter": 0.48, "slope_cm-1_per_GPa": 1.1, "kinetic_energy_and_motion": "O 85%"}, {"frequency_cm-1": 300, "symmetry": "A2g", "allowed_in": "neither Raman nor infrared", "gruneisen_parameter": 1.06, "slope_cm-1_per_GPa": 2.4, "kinetic_energy_and_motion": "O 58%, Sc 38%"}, {"frequency_cm-1": 304, "symmetry": "B2g", "allowed_in": "Raman", "gruneisen_parameter": 1.64, "slope_cm-1_per_GPa": 3.7, "kinetic_energy_and_motion": "Sc 54%, O 44%"}, {"frequency_cm-1": 309, "symmetry": "Eu", "allowed_in": "infrared", "gruneisen_parameter": 0.62, "slope_cm-1_per_GPa": 1.4, "kinetic_energy_and_motion": "O 78%"}, {"frequency_cm-1": 310, "symmetry": "B2g", "allowed_in": "Raman", "gruneisen_parameter": 1.23, "slope_cm-1_per_GPa": 2.9, "kinetic_energy_and_motion": "O 76%, Sc 23%"}, {"frequency_cm-1": 312, "symmetry": "A1g", "allowed_in": "Raman", "gruneisen_parameter": 0.82, "slope_cm-1_per_GPa": 1.9, "kinetic_energy_and_motion": "O 100%; stretches Cu–O"}, {"frequency_cm-1": 325, "symmetry": "Eg", "allowed_in": "Raman", "gruneisen_parameter": 1.02, "slope_cm-1_per_GPa": 2.5, "kinetic_energy_and_motion": "Sc 87%"}, {"frequency_cm-1": 326, "symmetry": "A2u", "allowed_in": "infrared", "gruneisen_parameter": 0.8, "slope_cm-1_per_GPa": 2.0, "kinetic_energy_and_motion": "O 85%; stretches Cu–O"}, {"frequency_cm-1": 330, "symmetry": "A2g", "allowed_in": "neither Raman nor infrared", "gruneisen_parameter": 1.68, "slope_cm-1_per_GPa": 4.2, "kinetic_energy_and_motion": "O 54%, Sc 40%"}, {"frequency_cm-1": 338, "symmetry": "Eu", "allowed_in": "infrared", "gruneisen_parameter": 1.44, "slope_cm-1_per_GPa": 3.7, "kinetic_energy_and_motion": "Sc 69%, O 29%"}, {"frequency_cm-1": 340, "symmetry": "B2u", "allowed_in": "neither Raman nor infrared", "gruneisen_parameter": 0.87, "slope_cm-1_per_GPa": 2.2, "kinetic_energy_and_motion": "Sc 85%"}, {"frequency_cm-1": 343, "symmetry": "A1u", "allowed_in": "neither Raman nor infrared", "gruneisen_parameter": 0.24, "slope_cm-1_per_GPa": 0.6, "kinetic_energy_and_motion": "Sc 56%, O 39%"}, {"frequency_cm-1": 359, "symmetry": "B2g", "allowed_in": "Raman", "gruneisen_parameter": 1.02, "slope_cm-1_per_GPa": 2.7, "kinetic_energy_and_motion": "Sc 66%, O 31%"}, {"frequency_cm-1": 381, "symmetry": "Eu", "allowed_in": "infrared", "gruneisen_parameter": 1.06, "slope_cm-1_per_GPa": 3.0, "kinetic_energy_and_motion": "O 52%, Sc 43%"}, {"frequency_cm-1": 400, "symmetry": "B1g", "allowed_in": "Raman", "gruneisen_parameter": 1.54, "slope_cm-1_per_GPa": 4.6, "kinetic_energy_and_motion": "O 80%, Cu 17%; stretches Cu–O"}, {"frequency_cm-1": 409, "symmetry": "B2u", "allowed_in": "neither Raman nor infrared", "gruneisen_parameter": 3.0, "slope_cm-1_per_GPa": 9.2, "kinetic_energy_and_motion": "O 92%; stretches Sc–O"}, {"frequency_cm-1": 430, "symmetry": "A2g", "allowed_in": "neither Raman nor infrared", "gruneisen_parameter": 1.78, "slope_cm-1_per_GPa": 5.7, "kinetic_energy_and_motion": "O 79%; stretches Sc–O"}, {"frequency_cm-1": 432, "symmetry": "Eu", "allowed_in": "infrared", "gruneisen_parameter": 1.05, "slope_cm-1_per_GPa": 3.4, "kinetic_energy_and_motion": "O 70%, Sc 17%; stretches Cu–O"}, {"frequency_cm-1": 432, "symmetry": "Eg", "allowed_in": "Raman", "gruneisen_parameter": 1.36, "slope_cm-1_per_GPa": 4.4, "kinetic_energy_and_motion": "O 77%, Cu 20%; stretches Cu–O and Sc–O"}, {"frequency_cm-1": 435, "symmetry": "A1g", "allowed_in": "Raman", "gruneisen_parameter": 0.53, "slope_cm-1_per_GPa": 1.7, "kinetic_energy_and_motion": "O 64%, Sc 36%"}, {"frequency_cm-1": 438, "symmetry": "Eg", "allowed_in": "Raman", "gruneisen_parameter": 2.21, "slope_cm-1_per_GPa": 7.3, "kinetic_energy_and_motion": "O 85%; stretches Sc–O"}, {"frequency_cm-1": 447, "symmetry": "A2u", "allowed_in": "infrared", "gruneisen_parameter": 1.58, "slope_cm-1_per_GPa": 5.3, "kinetic_energy_and_motion": "O 72%, Cu 21%; stretches Sc–O and Cu–O"}, {"frequency_cm-1": 449, "symmetry": "Eu", "allowed_in": "infrared", "gruneisen_parameter": 1.19, "slope_cm-1_per_GPa": 4.0, "kinetic_energy_and_motion": "O 68%, Cu 22%; stretches Cu–O"}, {"frequency_cm-1": 456, "symmetry": "A1u", "allowed_in": "neither Raman nor infrared", "gruneisen_parameter": 2.37, "slope_cm-1_per_GPa": 8.1, "kinetic_energy_and_motion": "O 99%; stretches Sc–O"}, {"frequency_cm-1": 461, "symmetry": "B1u", "allowed_in": "neither Raman nor infrared", "gruneisen_parameter": 0.99, "slope_cm-1_per_GPa": 3.4, "kinetic_energy_and_motion": "O 85%; stretches Cu–O"}, {"frequency_cm-1": 462, "symmetry": "A2g", "allowed_in": "neither Raman nor infrared", "gruneisen_parameter": 1.25, "slope_cm-1_per_GPa": 4.3, "kinetic_energy_and_motion": "O 83%; stretches Cu–O and Sc–O"}, {"frequency_cm-1": 475, "symmetry": "Eg", "allowed_in": "Raman", "gruneisen_parameter": 1.28, "slope_cm-1_per_GPa": 4.5, "kinetic_energy_and_motion": "O 79%, Cu 20%; stretches Cu–O"}, {"frequency_cm-1": 484, "symmetry": "B2g", "allowed_in": "Raman", "gruneisen_parameter": 0.54, "slope_cm-1_per_GPa": 1.9, "kinetic_energy_and_motion": "O 66%, Sc 33%"}, {"frequency_cm-1": 486, "symmetry": "B1u", "allowed_in": "neither Raman nor infrared", "gruneisen_parameter": 0.49, "slope_cm-1_per_GPa": 1.8, "kinetic_energy_and_motion": "O 87%; stretches Cu–O"}, {"frequency_cm-1": 486, "symmetry": "B2u", "allowed_in": "neither Raman nor infrared", "gruneisen_parameter": 2.38, "slope_cm-1_per_GPa": 8.7, "kinetic_energy_and_motion": "O 93%; stretches Sc–O"}, {"frequency_cm-1": 487, "symmetry": "A1g", "allowed_in": "Raman", "gruneisen_parameter": 0.55, "slope_cm-1_per_GPa": 2.0, "kinetic_energy_and_motion": "O 100%; stretches Cu–O"}, {"frequency_cm-1": 499, "symmetry": "Eu", "allowed_in": "infrared", "gruneisen_parameter": 1.62, "slope_cm-1_per_GPa": 6.0, "kinetic_energy_and_motion": "O 96%; stretches Sc–O"}, {"frequency_cm-1": 505, "symmetry": "B1g", "allowed_in": "Raman", "gruneisen_parameter": 1.95, "slope_cm-1_per_GPa": 7.4, "kinetic_energy_and_motion": "O 95%; stretches Sc–O"}, {"frequency_cm-1": 505, "symmetry": "A2u", "allowed_in": "infrared", "gruneisen_parameter": 2.4, "slope_cm-1_per_GPa": 9.1, "kinetic_energy_and_motion": "O 92%; stretches Sc–O"}, {"frequency_cm-1": 506, "symmetry": "Eg", "allowed_in": "Raman", "gruneisen_parameter": 1.74, "slope_cm-1_per_GPa": 6.6, "kinetic_energy_and_motion": "O 93%; stretches Sc–O"}, {"frequency_cm-1": 507, "symmetry": "B1u", "allowed_in": "neither Raman nor infrared", "gruneisen_parameter": 2.24, "slope_cm-1_per_GPa": 8.5, "kinetic_energy_and_motion": "O 97%; stretches Sc–O"}, {"frequency_cm-1": 508, "symmetry": "Eu", "allowed_in": "infrared", "gruneisen_parameter": 0.65, "slope_cm-1_per_GPa": 2.5, "kinetic_energy_and_motion": "O 93%; stretches Cu–O"}, {"frequency_cm-1": 513, "symmetry": "A2g", "allowed_in": "neither Raman nor infrared", "gruneisen_parameter": 2.52, "slope_cm-1_per_GPa": 9.7, "kinetic_energy_and_motion": "O 94%; stretches Sc–O"}, {"frequency_cm-1": 515, "symmetry": "Eg", "allowed_in": "Raman", "gruneisen_parameter": 2.31, "slope_cm-1_per_GPa": 8.9, "kinetic_energy_and_motion": "O 94%; stretches Sc–O"}, {"frequency_cm-1": 520, "symmetry": "B2g", "allowed_in": "Raman", "gruneisen_parameter": 0.61, "slope_cm-1_per_GPa": 2.4, "kinetic_energy_and_motion": "O 92%; stretches Cu–O"}, {"frequency_cm-1": 524, "symmetry": "A2u", "allowed_in": "infrared", "gruneisen_parameter": 1.66, "slope_cm-1_per_GPa": 6.5, "kinetic_energy_and_motion": "O 92%; stretches Sc–O"}, {"frequency_cm-1": 525, "symmetry": "A1g", "allowed_in": "Raman", "gruneisen_parameter": 0.79, "slope_cm-1_per_GPa": 3.1, "kinetic_energy_and_motion": "O 89%; stretches Cu–O"}, {"frequency_cm-1": 631, "symmetry": "Eu", "allowed_in": "infrared", "gruneisen_parameter": 1.64, "slope_cm-1_per_GPa": 7.8, "kinetic_energy_and_motion": "O 96%; stretches Sc–O"}, {"frequency_cm-1": 639, "symmetry": "A1u", "allowed_in": "neither Raman nor infrared", "gruneisen_parameter": 1.54, "slope_cm-1_per_GPa": 7.4, "kinetic_energy_and_motion": "O 96%; stretches Sc–O"}, {"frequency_cm-1": 665, "symmetry": "Eg", "allowed_in": "Raman", "gruneisen_parameter": 1.52, "slope_cm-1_per_GPa": 7.5, "kinetic_energy_and_motion": "O 95%; stretches Sc–O"}, {"frequency_cm-1": 671, "symmetry": "B1g", "allowed_in": "Raman", "gruneisen_parameter": 1.51, "slope_cm-1_per_GPa": 7.6, "kinetic_energy_and_motion": "O 98%; stretches Sc–O"}, {"frequency_cm-1": 693, "symmetry": "B1u", "allowed_in": "neither Raman nor infrared", "gruneisen_parameter": 1.47, "slope_cm-1_per_GPa": 7.6, "kinetic_energy_and_motion": "O 96%; stretches Sc–O"}], "bulk_modulus_GPa": 134, "percent_change_of_axes_for_1_percent_of_volume": {"a": 0.33, "c": 0.34}}, "ground_state": {"method": "r²SCAN", "program": "dft", "energy_above_hull_meV_per_atom": 0, "magnetic_order": "ferromagnetic", "kind_of_order_is_decided_in_this_method": false}, "notes_on_the_results": {"notes": ["A separate calculation of its harmonic spectrum, by frozen waves, found no imaginary mode at its own wavevectors.", "The remaining notes are on the crystal's structure and ground state.", "The magnetic order is undecided, since the lowest states are too close to rank with confidence.", "The gap depends on the order: in r²SCAN and on the same k-points, another state, with opposed spins and no net moment, has a gap that is 0.18 eV wider.", "Without a U, the gap in r²SCAN of a compound with moments on an open d shell can be several times too narrow."]}, "run_times": {"this_property": ["r²SCAN relaxation in a fixed cell, 5 runs (44 atoms, 96 k-points, spin-polarised): from 60 s (2 steps) to 2.1 min (4 steps) on 16 vCPUs (AMD EPYC), summing to 7.6 min.", "r²SCAN finite-difference Γ-point phonons with their ground state, 3 runs (44 atoms, 32 k-points, spin-polarised): 8.0 to 18 min each on 16 vCPUs, summing to 43 min.", "Together these used 13 vCPU-hours."]}}